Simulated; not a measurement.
{"step": "SiH2N(C(CH3)(NCH3))(CH3)* → Me-amd* + SiH2*", "abbreviations": {"Me-amd": "N,N'-dimethylacetamidinate, C4H9N2"}, "face": "Co(0001)", "about": "Part of a network of reactions for the thermal atomic layer deposition of Co on itself. The slab was cut from the crystal at rev-vdW-DF2's lattice (a = 2.478, c = 4.003 Å), and is 6.0 Å thick, with its lowest 50% of atoms held. It's a magnet in rev-vdW-DF2, with up to 1.7 μB on an atom, and the learned potentials that proposed its structures take no spin. In rev-vdW-DF2's tests of this slab with Cl, CO and an adatom, a finer k-mesh than the energies' moved an energy of adsorption by up to 0.02 eV (1.2%), a wider cell (where the site was the same) by 0.01 eV (0.7%), and more held layers by 0.02 eV (0.9%), where the percentages are of those energies' mean size. r²SCAN+rVV10 makes the clean slab a stronger magnet than rev-vdW-DF2 does (1.80 μB an atom against 1.67), and can stand apart on it: counted from CH₄ and H₂, it puts a C atom 0.67 eV higher, against at most 0.13 on the pure metals without spin.", "method": "Plane-wave PAW DFT in our DFT code. rev-vdW-DF2 made the structures and vibrations, from starts that learned potentials proposed, and r²SCAN+rVV10, optB88-vdW and RPBE are single points on those structures. optB88-vdW is close kin to rev-vdW-DF2, so their agreement shows little, and RPBE has no dispersion, so it binds large fragments too weakly. A star marks what is adsorbed. Each fragment is alone in its cell on a clean face, where a film that grows is crowded and rough. Energies are electronic, with no zero-point energy unless they say so. The slab is Co64, with its lowest 32 atoms held, in a cell of 0.85 nm² by 25 Å, with a dipole correction. Its k-mesh is 2×2 shifted for structures and 3×3 shifted for energies, which are extrapolated from a Gaussian smearing of 0.2 eV. Each energy had a search for lower electronic states. rev-vdW-DF2's also tested for a magnet, and the other methods have spin only where it found one. Reactants and products are each at their lowest found, and apart, from runs that aren't among those timed here.", "search": "The learned potential PET-MAD began 36 scans and 80 guesses with the bonds half made, and refined the lowest.", "known_errors": ["Against 9 binding energies of H, O and small molecules on Ru, Rh and Ir, derived from measurements, the mean absolute error was 0.33 eV (29% of the mean size) in rev-vdW-DF2, 0.49 (43%) in r²SCAN+rVV10, 0.33 (29%) in optB88-vdW and 0.29 (25%) in RPBE. In rev-vdW-DF2, all of them were too strong. RPBE's error is mostly that of NH₃ and two alkanes, which it binds too weakly or not at all. In rev-vdW-DF2, 7 differences between them of over 0.2 eV (0.61 on average) were 25% off, and 100% had the right sign. So rev-vdW-DF2 missed our pass mark (0.2 eV and 25%, with differences under 50% off and 85% right in sign). Trends between faces are barely tested. No measured case had a halogen, a precursor or a large ligand, or was on Mo or a compound.", "A random 162 steps were searched again on PET-MAD alone, about three times as hard and from another seed. In rev-vdW-DF2 its top was over 0.1 eV lower (about 14% of a typical barrier) in 24, and that much higher in 11. Only 10 of the lower ones were converged saddles that lead to the products, and those were at most 0.5 eV lower.", "As a test of the program alone, VASP made r²SCAN+rVV10 single points on the same structures for 1099 steps of smaller fragments without spin. Its barriers differed from our DFT code's by a mean 0.004 eV (0.6% of their mean size), and by at most 0.03."], "outcome": "Its barrier is unknown, which doesn't show that the step is slow. The search with the potential found no path from these reactants to these products.", "reaction_energy_eV": {"rev-vdW-DF2": 0.01, "r²SCAN+rVV10": 0.11, "optB88-vdW": 0.05, "RPBE": 0.05, "range": "0.10 eV, of values near zero (0.10 eV without RPBE)", "signs": "too near zero to tell"}, "run_times": ["a search for a fragment's poses with the learned potential PET-MAD (82 atoms): 844 s on 16 vCPUs (AMD EPYC).", "a search for a step's saddles with the learned potential PET-MAD (82 atoms): 2,877 s on 16 vCPUs (AMD EPYC)."]}